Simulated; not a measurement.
{"property": "capture of carriers at a defect's level", "host": "Hf₀.₅Zr₀.₅O₂ in hafnia's polar orthorhombic form, with Hf and Zr in alternate (001) planes", "formula": "HfZrO4", "space_group": "Pc", "defect": "Al on a site of Hf next to Al on a site of Hf", "symbol": "Al_Hf–Al_Hf", "level": "(0/-1)", "series": ["Capture at the levels of Al_Hf–Al_Hf in Hf₀.₅Zr₀.₅O₂ in hafnia's polar orthorhombic form, with Hf and Zr in alternate (001) planes", "Capture at the (0/-1) level of Al_Hf in Hf₀.₅Zr₀.₅O₂ in hafnia's polar orthorhombic form, with Hf and Zr in alternate (001) planes, alone and with a neighbouring defect"], "method": "Every value is calculated by DFT, and not measured, in our plane-wave PAW DFT code. Each is under its method's name: the screened hybrid HSE06; DD-r²SCAN, which is r²SCAN with a share of 1/ε∞ = 0.205 of unscreened exact exchange; the middle-range hybrid HISS; or plain r²SCAN, whose gap is too narrow. The cell has 144 sites, on r²SCAN's lattice, with one mean-value k-point and smooth cutoffs centred on 510 eV (HSE06 and HISS) and 540 eV (DD-r²SCAN and r²SCAN). Each charge's start came from a search of many sites, shapes and spins in r²SCAN and HSE06, on an earlier build. HSE06 relaxed those starts. To find two states that a downhill path joins, one charge's structure is then given the other charge and relaxed. Each method relaxed both states at those spins, and followed each along the line through the minima, with closed shells kept unpolarised. Lower electronic states were searched for at both minima's structures, and not at the other points. The points take a looser SCF tolerance than the default, which moved a test's energy by under 0.2 meV. Where the carrier leaves its orbital on the defect, the difference of the two curves is extended as a straight line. Levels have Kumagai and Oba's correction (Phys. Rev. B 89, 195205), and count from that method's own band edges. The ions beyond the cell are added, as a second vibration that a point charge displaces, to the relaxation energies, Huang–Rhys factors, light, barriers and cross-sections. Cross-sections follow Alkauskas, Yan and Van de Walle (Phys. Rev. B 90, 075202), on each method's anharmonic curves. All take HSE06's electron–phonon coupling with the bands within 26 meV of the edge, uncorrected for the cell's charge, and a point charge's Sommerfeld factor at HSE06's harmonic mean mass. That analysis is by our own code. There is no spin–orbit coupling, dispersion term, vibrational entropy or narrowing of the gap by vibrations.", "lab_check": {"result": "This kind missed most of the marks that were set before it was compared with measurements. Only its levels passed. The figures are HSE06's, mostly for Si, Ge and GaN, and no gate oxide or silicon nitride was checked.", "levels": "Passed in HSE06 and DD-r²SCAN, and missed in the other two. 55 of 57 were found, and missed by 0.13 eV on average (10% of the gap), and by up to 0.67. DD-r²SCAN's missed by 0.13, HISS's by 0.18 and r²SCAN's by 0.28. Differences within a host missed by 0.14 eV, which is 90% of their mean size, though those over 0.2 eV had the right sign in 93% of pairs. The only three in oxides (Ga₂O₃ and ZnO) were all about 0.4 eV too shallow (34 to 71% of their depth). HSE06's gaps of GaN and AlN are 8% too narrow, and the other hybrids' 5 to 16% too wide. Oxides' gaps may be further off.", "relaxation_energies": "Missed. 20 were too large by 0.17 eV on average (53% of the measured mean), as an offset and not a factor, and the other hybrids' were larger still. In GaN about 0.07 eV of that comes from how the measured ones are defined. Changes within a host were good to 28%, and those over 0.1 eV had the right sign in 96% of pairs. Ten phonon energies were 37% too low, largely as they leave out the ions beyond the cell.", "light": "Missed. All 16 energies were too low, by 0.45 eV on average (17%; DD-r²SCAN's missed by 12% and HISS's by 11%) and by up to 1.3 in ZnO, though changes over 0.2 eV within a host all had the right sign. Ten widths in GaN were within 11% on average, but their order was unreliable.", "cross_sections": "Missed badly. 30 of 44 got a value. The 16 that release under three times their relaxation energy were off by a median factor of 10, and by up to 10⁵. The other 14 were off by a median factor of about 6,000, and by up to 10¹⁰ or more, nearly all too low, as were all 7 at attractive centres.", "barriers": "Missed. The cross-sections' own had a value for only 11, which missed by 0.02 eV on average, or as much as their size. Of the 16 classical barriers on the curves, 8 were under 0.1 eV, and the rest were 0.12 to 2.3 eV. So a high barrier or a small cross-section here doesn't show that the real capture is slow."}, "known_error": "A random sample, of 69 levels of 25 defects, was repeated in HSE06 in a cell about twice as large, at one k-point. In gaps over 2 eV the levels moved by 0.3% of the gap on average, the relaxation energies by 1.5% of their mean and the barriers by 5% of theirs. In narrower gaps those were 1.3%, 7% and 27%, the last mostly in a few cases. Cross-sections typically moved under twofold, but at worst by over 10⁵ (in Ge). By the later, fuller set of those repeats, about one in nine distances between the minima, and one in seven Huang–Rhys factors, moved by 10% or more. Searching 26 crossings in all coordinates changed their barriers by about 20% of their mean, and lowered 5 by over 0.1 eV. In a small cell, VASP's HSE06 repeated 172 sums of the two relaxation energies to 0.3% of their mean in the wider gaps, and to 0.5% in the narrower. In one more it ended in another electronic state, and was 55% higher. A barrier that rests on an extended curve is rough. Searching 61 defects again, with three times the random moves, found a lower state at 7 of their 183 stable charges (4%).", "definitions": "Q is the mass-weighted distance along the straight line from the higher charge's minimum (x = 0) to the lower's (x = 1). A charge's relaxation energy is its energy at the other's structure above its own minimum. Its phonon energy is from the cell's curvature along Q about that minimum, and its Huang–Rhys factor counts the phonons in its relaxation. A barrier on the curves is the least classical energy at which the two states meet, with the carrier at its band's edge. Tunnelling or a crossing off the line can make a real activation energy far lower, and a repulsive centre's field adds to it. Marcus's is (released − λ)²/4λ, for the mean relaxation energy λ, where the two are within twofold. A capture is inverted if it releases more than the final charge's relaxation energy. Light's energies are vertical ones, between the level and that band's edge. They're given where they lie in the gap and both charges keep the carrier on the defect, and don't show that it glows. A width is at half height, for a Gaussian. It takes one vibration along the line for all those in the cell, and so is narrower than they would give wherever soft and stiff ones both take part. A cross-section is for direct capture by many phonons alone, into one final structure, and is the coefficient over √(3kT/m), with the density-of-states mass. It leaves out capture through excited or hydrogen-like states, other vibrations, Auger capture and light, so a real one can be far larger. The carrier is taken to be in its band, though many oxides trap holes by themselves. A host's atom between the sites, with an empty site beside it, has sometimes just swung aside by about 1 Å, with its bonds whole. A small v is a vacancy.", "notes_with_values_in_HSE06_unless_they_name_another_method": ["In this host HSE06 traps a hole with no defect, about 0.35 eV from its band's edge. So a defect binds one only by as much as its level is deeper than that.", "Some of these results are doubtful; see the notes after them."], "band_gap_eV": {"HSE06": 5.62, "DD-r²SCAN": 6.33, "HISS": 6.49, "r²SCAN": 4.47}, "level_above_valence_band_eV": {"HSE06": 2.03, "DD-r²SCAN": 2.18, "HISS": 2.6, "r²SCAN": 1.01}, "distance_between_the_minima_u½Å": {"HSE06": 4.05, "DD-r²SCAN": 4.17, "HISS": 4.29, "r²SCAN": 4.11}, "longest_move_of_an_atom_Å": {"HSE06": 0.65, "DD-r²SCAN": 0.67, "HISS": 0.69, "r²SCAN": 0.65}, "part_of_each_relaxation_energy_from_ions_beyond_the_cell_eV": 0.29, "states": [{"charge": 0, "net_spin_μB": 0, "structure_in_HSE06": "One O lies between the sites, with 1 O at 1.46 Å, 1 Al at 1.86 Å and 1 Zr at 2.32 Å. One Al lies 0.47 Å from a 7-fold site of Hf, with 6 O at 1.82 to 2.29 Å. One Al lies on a 7-fold site of Hf, with 5 O at 1.84 to 2.35 Å. A 3-fold site of O is empty, 1.08 Å from the O, 2.45 Å from the Al and 2.29 Å from the Al.", "relaxation_is_a_rough_one_from_an_extended_curve_in": "r²SCAN", "relaxation_energy_eV": {"HSE06": 2.74, "DD-r²SCAN": 2.83, "HISS": 3.54, "r²SCAN": 1.79}, "phonon_energy_meV": {"HSE06": 68, "DD-r²SCAN": 67, "HISS": 74, "r²SCAN": 60}, "Huang_Rhys_factor": {"HSE06": 40.0, "DD-r²SCAN": 41.0, "HISS": 48.0, "r²SCAN": 28.0}}, {"charge": -1, "net_spin_μB": 1, "structure_in_HSE06": "One Al lies 0.36 Å from a 7-fold site of Hf, with 6 O at 1.86 to 2.03 Å. One Al lies on a 7-fold site of Hf, with 5 O at 1.86 to 2.21 Å. Those two atoms are 4.01 Å apart.", "relaxation_is_a_rough_one_from_an_extended_curve_in": "HSE06, DD-r²SCAN, HISS and r²SCAN", "relaxation_energy_eV": {"HSE06": 4.14, "DD-r²SCAN": 4.29, "HISS": 4.67, "r²SCAN": 3.77}, "phonon_energy_meV": {"HSE06": 33, "DD-r²SCAN": 33, "HISS": 33, "r²SCAN": 30}, "Huang_Rhys_factor": {"HSE06": 120.0, "DD-r²SCAN": 130.0, "HISS": 140.0, "r²SCAN": 120.0}}], "electron_capture": {"reaction": "Al_Hf–Al_Hf(0) + e⁻ → Al_Hf–Al_Hf(-1)", "centre": "neutral", "energy_released_eV": {"HSE06": 3.59, "DD-r²SCAN": 4.15, "HISS": 3.89, "r²SCAN": 3.46}, "barrier_rests_on_an_extended_curve_in": "HSE06, DD-r²SCAN, HISS and r²SCAN", "barrier_on_the_curves_eV": {"HSE06": 0.02, "DD-r²SCAN": 0.0, "HISS": 0.04, "r²SCAN": 0.01}, "Marcus's_barrier_eV": {"HSE06": 0.0, "DD-r²SCAN": 0.02, "HISS": 0.0}, "no_cross_section": "No usable electron–phonon coupling was obtained."}, "hole_capture": {"reaction": "Al_Hf–Al_Hf(-1) + h⁺ → Al_Hf–Al_Hf(0)", "centre": "attractive", "energy_released_eV": {"HSE06": 2.03, "DD-r²SCAN": 2.18, "HISS": 2.6, "r²SCAN": 1.01}, "Marcus's_barrier_eV": {"HSE06": 0.14, "DD-r²SCAN": 0.13, "HISS": 0.14}, "no_cross_section": "No usable electron–phonon coupling was obtained."}, "agreement_between_methods": {"the_level_lies": {"in the gap's lower half": "HSE06, DD-r²SCAN, HISS and r²SCAN"}, "the_lower_barrier_on_the_curves_is": {"the electron's": "HSE06, DD-r²SCAN, HISS and r²SCAN"}, "the_electron's_capture_is": {"not inverted": "HSE06, DD-r²SCAN, HISS and r²SCAN"}, "the_hole's_capture_is": {"not inverted": "HSE06, DD-r²SCAN, HISS and r²SCAN"}, "range_of_λ_among_the_hybrids_as_percent_of_its_mean": 18}, "atoms_in_HSE06": {"orbital_that_takes_the_carrier": "By Löwdin's projections at x = 0.5 and one k-point, which can make like atoms differ, it has 48% on O1 (mostly p) and 37% on O2 (mostly p), and 2% on the half of the atoms that is furthest from the defect.", "bonds_and_near_distances_that_change_most_Å_from_0_to_-1": ["O2–O1 1.459 → 2.238", "O2–Al1 2.293 → 2.027", "O2–Zr1 2.932 → 3.145", "O11–Al2 2.350 → 2.211", "O3–Al1 1.818 → 1.934", "O2–Hf1 2.157 → 2.054"], "columns": "atom | place at x = 0, in Å from the defect's middle | move to x = 1, in Å | moments at x = 0 and 1, in μB | Bader charges likewise", "nearest_atoms": ["Al1 | 1.03 -1.58 0.59 | 0.07 0.17 -0.10 | 0.00 0.01 | 2.58 2.59", "Al2 | -1.93 1.32 0.40 | 0.09 0.01 0.04 | 0.00 0.01 | 2.58 2.58", "O1 | 0.94 -0.09 -0.53 | -0.65 0.00 -0.02 | 0.00 0.69 | -0.80 -1.01", "O2 | 2.40 -0.15 -0.57 | 0.12 -0.15 0.13 | 0.00 0.22 | -0.80 -1.31", "O3 | -0.40 -2.35 1.41 | 0.03 0.03 -0.05 | 0.00 0.00 | -1.49 -1.47", "O4 | -2.58 -0.17 -0.46 | 0.02 0.02 0.02 | 0.00 0.03 | -1.51 -1.50", "O5 | -3.12 2.31 1.41 | 0.01 0.00 -0.02 | 0.00 0.00 | -1.50 -1.49", "O6 | 2.16 -2.70 1.55 | 0.01 0.06 -0.04 | 0.00 0.00 | -1.48 -1.46", "O7 | -1.22 0.36 1.85 | -0.02 0.01 0.09 | 0.00 0.00 | -1.47 -1.46", "O8 | 1.41 -0.40 2.04 | -0.01 0.04 0.01 | 0.00 0.00 | -1.46 -1.45", "O9 | -0.87 2.25 -0.88 | -0.05 0.09 -0.02 | 0.00 0.00 | -1.51 -1.50", "O10 | 1.83 -2.60 -0.91 | -0.03 -0.03 -0.04 | 0.00 0.00 | -1.47 -1.46", "Zr1 | 0.57 1.34 -2.32 | -0.06 -0.04 0.06 | 0.00 0.00 | 2.74 2.75", "O11 | -0.50 2.77 1.59 | -0.01 -0.05 -0.04 | 0.00 0.00 | -1.39 -1.41", "Hf1 | 3.52 1.48 0.28 | -0.04 -0.10 -0.02 | 0.00 0.01 | 2.77 2.78"]}, "curves_in_HSE06": {"columns": "x | Q in u½Å | the cell's energy in eV above its own minimum, of Al_Hf–Al_Hf(0) | of Al_Hf–Al_Hf(-1). Brackets mark a point that the curve leaves out, as one charge's electrons are changing their state there or before it, and a dash one that wasn't obtained.", "points": ["-0.42 | -1.69 | 2.660 | –", "-0.33 | -1.34 | 1.450 | –", "-0.23 | -0.95 | 0.637 | –", "-0.15 | -0.61 | 0.234 | (3.852)", "0.00 | 0.00 | 0.000 | (3.564)", "0.17 | 0.67 | 0.190 | 2.490", "0.33 | 1.35 | 0.622 | 1.428", "0.50 | 2.02 | 1.152 | 0.710", "0.67 | 2.70 | 1.675 | 0.281", "0.83 | 3.37 | 2.119 | 0.063", "1.00 | 4.05 | 2.458 | 0.000", "1.24 | 5.03 | (2.811) | 0.106", "1.59 | 6.44 | (3.289) | 0.560", "1.96 | 7.92 | – | 1.431", "2.28 | 9.22 | – | 2.687"]}, "host_crystal": {"primitive_cell_Å": ["0.0000 5.0511 0.0000", "-0.0077 0.0000 5.0781", "5.2654 0.0000 -0.0080"], "supercell_matrix": [[-2, 1, -1], [1, -2, -1], [-1, -2, 1]], "nearest_image_Å": 12.5, "means_over_directions_in_r²SCAN": {"optical_permittivity": 4.88, "static_permittivity": 23.6, "mean_longitudinal_optical_phonon_meV": 83}, "masses_of_one_band_and_valley_in_HSE06": {"electron": {"density_of_states": 1.8, "harmonic_mean": 1.8}, "hole": {"density_of_states": 2.5, "harmonic_mean": 1.7}}}, "notes_on_the_results": {"notes_with_values_in_HSE06_unless_they_name_another_method": ["At the other charge's structure Al_Hf–Al_Hf(0) has a lower electronic state than the one whose values are given: by 0.46 eV in HSE06 (net spin 0 μB), 0.66 eV in DD-r²SCAN (net spin 2 μB) and 0.90 eV in HISS (net spin 2 μB).", "Al_Hf–Al_Hf(-1) is never the lowest charge (a negative U), by at least 0.33 eV: 0 and -2 are equal at 1.71 eV from the valence band's edge.", "In HSE06, DD-r²SCAN, HISS and r²SCAN an atom moves by over 0.6 Å, so one straight vibration describes the change only roughly."]}, "run_times": ["HSE06 relaxation and search for lower electronic states in our DFT code, 3 runs (144 atoms): 29 to 42 s each on one H100.", "HSE06 in our DFT code: both charges' relaxations, the points of both curves, and the searches for lower electronic states (144 atoms): 251 s on one H100.", "HSE06 relaxation of the perfect supercell, and band edges in the primitive cell, in our DFT code (144 atoms): 24 s on one H200.", "HSE06 electron–phonon couplings with the band edges in our DFT code (144 atoms): 64 s on one H100.", "DD-r²SCAN in our DFT code: both charges' relaxations, the points of both curves, and the searches for lower electronic states (144 atoms): 401 s on one H100.", "DD-r²SCAN relaxation of the perfect supercell, and band edges in the primitive cell, in our DFT code (144 atoms): 24 s on one H200.", "HISS in our DFT code: both charges' relaxations, the points of both curves, and the searches for lower electronic states (144 atoms): 394 s on one H100.", "HISS relaxation of the perfect supercell, and band edges in the primitive cell, in our DFT code (144 atoms): 34 s on one H200.", "r²SCAN in our DFT code: both charges' relaxations, the points of both curves, and the searches for lower electronic states (144 atoms): 1,257 s on 32 vCPUs (AMD EPYC 9755).", "r²SCAN relaxation of the perfect supercell, and band edges in the primitive cell, in our DFT code (144 atoms): 17 s on 32 vCPUs (AMD EPYC)."]}